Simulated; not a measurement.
{"formula": "Ba4NiSbO8", "space_group": "Cmmm", "property": "relaxed structure and formation energy", "method": {"name": "r²SCAN+U (U = 2.4 eV on Ni)", "program": "dft", "known_error": "On oxides and halides with a U in our tests, it missed measured formation enthalpies by 0.03 eV per atom and volumes by 1% on average. Its competing phases and elements may have used any of our builds. Put on one zero, their energies agreed within 0.13 meV per atom in nine of ten, but about one magnetic run in fifty ended in another state."}, "notes": ["A learned potential took the relaxation's first steps, and DFT finished it. No distortion of lower symmetry was looked for, except any that an order of spins or orbitals brings, so the crystal may be unstable against one.", "The values with spin–orbit coupling rest on a further run, with no atom moved and the spins started along c. All the others leave it out.", "The hull is built from a list of measured and predicted phases of these elements, in the same method. Most of those were relaxed by a learned potential and then loosely by DFT, which in a few left the potential's cell as it was.", "The energies of the metals with a U, and of O₂, F₂ and Cl₂, each have a shift that is fitted to measured formation enthalpies.", "A label such as Ba1 counts that element's sites, in the structure's order.", "The formation energy is relative to bcc Ba, Ni's fitted energy, rhombohedral Sb and O₂'s fitted energy.", "Our list of phases has no other structure of this formula, so none was compared.", "Its gap is called direct or indirect in the zone of the magnetic cell, which is twice as large as the crystal's primitive cell and folds its bands.", "In our tests on oxides, the gap in r²SCAN with a U missed measured ones by 0.5 eV on average, and was about as often too wide as too narrow.", "r²SCAN+U can choose the wrong magnetic order, or give one to a crystal that really has none."], "caution": "Some of these results are doubtful; see the notes after them.", "structure": {"cell": {"a": 5.776, "b": 13.111, "c": 5.766}, "sites": [["Ba", "4i", 0, 0.3547, 0], ["Ba", "4j", 0, 0.1424, 0.5], ["Ni", "2a", 0, 0, 0], ["Sb", "2c", 0.5, 0, 0.5], ["O", "4i", 0, 0.1487, 0], ["O", "4j", 0, 0.3473, 0.5], ["O", "8o", 0.2557, 0, 0.2549]], "relaxed_in": "r²SCAN+U (U = 2.4 eV on Ni)", "before_relaxation": {"source": "a calculated one, made by putting other elements into a structure from the Materials Project or the Crystallography Open Database and relaxing it with the learned potential PET-OMat", "space_group": "Cmmm", "cell": {"a": 5.867, "b": 13.254, "c": 5.861}, "sites": [["Ba", "4i", 0, 0.3562, 0], ["Ba", "4j", 0, 0.1428, 0.5], ["Ni", "2a", 0, 0, 0], ["Sb", "2c", 0.5, 0, 0.5], ["O", "4i", 0, 0.1521, 0], ["O", "4j", 0, 0.3463, 0.5], ["O", "8o", 0.256, 0, 0.2559]]}}, "values": {"formation_energy_eV_per_atom": -2.447, "energy_above_hull_meV_per_atom": 0, "band_gap_eV": 0.77, "gap_is_direct": false, "least_direct_gap_eV": 0.84, "density_g_per_cm3": 6.52, "volume_Å3_per_atom": 15.59, "magnetic_order": "antiferromagnetic", "kind_of_order_is_decided_in_this_method": true, "net_moment_μB_per_formula_unit": 0.0, "formation_energy_with_spin_orbit_eV_per_atom": -2.444, "band_gap_with_spin_orbit_eV": 0.77, "dimensions_of_bonding": 3, "is_polar": false, "nearest_neighbours_Å": {"Ni–O": 1.95, "Sb–O": 2.0, "Ba–O": 2.69}, "neighbours": {"Ba1 and Ba2": "9 O at 2.69 to 2.89 Å", "Ni": "6 O (2 at 1.95 and 4 at 2.08 Å) [NiO₆ octahedron]", "Sb": "6 O at 2.00 Å [SbO₆ octahedron]", "O1": "1 Ni at 1.95 Å and 5 Ba (1 at 2.70, 2 at 2.88 and 2 at 2.89 Å)", "O2": "1 Sb at 2.00 Å and 5 Ba (1 at 2.69, 2 at 2.88 and 2 at 2.89 Å)", "O3": "1 Sb at 2.00 Å, 1 Ni at 2.08 Å (Sb–O–Ni 180°) and 4 Ba (2 at 2.77 and 2 at 2.79 Å)"}, "shortest_distances_of_other_pairs_Å": {"Ba–Ni": 3.43, "Ba–Sb": 3.44, "Ba–Ba": 3.73}, "lowest_mixture_of_other_formulas": [{"formula": "Ba5Sb2O10", "space_group": "Cmc2_1", "share_of_atoms": 0.607, "formation_energy_eV_per_atom": -2.62, "structure_is_by_analogy": true}, {"formula": "Ba6Ni5O15", "space_group": "R32", "share_of_atoms": 0.232, "formation_energy_eV_per_atom": -1.977, "structure_is_from": "the Materials Project"}, {"formula": "BaO", "space_group": "Fm-3m", "share_of_atoms": 0.107, "formation_energy_eV_per_atom": -2.833, "structure_is_from": "the Materials Project"}, {"formula": "NiO", "space_group": "Fm-3m", "share_of_atoms": 0.054, "formation_energy_eV_per_atom": -1.234, "structure_is_from": "the Materials Project"}], "energy_above_that_mixture_meV_per_atom": -27}, "notes_on_the_results": {"notes": ["Through its 9 O, Ba1 shares faces with 5 Ba, 2 Ni and 2 Sb, edges with 4 Ba, and corners with 8 Ba and 1 Ni. Through its 9 O, Ba2 shares faces with 5 Ba, 2 Ni and 2 Sb, edges with 4 Ba, and corners with 8 Ba and 1 Sb. Through its 6 O, Ni shares faces with 8 Ba, and corners with 2 Ba and 4 Sb. Through its 6 O, Sb shares faces with 8 Ba, and corners with 2 Ba and 4 Ni.", "The relaxed crystal is itself among the listed phases, one from our own calculations.", "Occupations of the d shells' natural orbitals, out of 1 for each spin, with U = 2.4 eV on Ni: Ni, majority 1.00 × 3, 0.99, 0.72 and minority 1.00 × 3, 0.30, 0.16.", "The electrons with a U may settle in several states, and this is the lowest that a search found in this cell."]}, "run_times": {"relaxation_and_ground_state": ["The learned potential PET-OMat, first guess at the structure, which DFT may not use (14 atoms): 10 s on 4 vCPUs (Intel Xeon).", "r²SCAN+U single point, 11 runs: from 11 s (14 atoms, 75 k-points, light settings) to 30 s (14 atoms, 48 k-points, spin-polarised) on 4 vCPUs (AMD EPYC), summing to 3.7 min.", "r²SCAN+U single point, 8 runs (spin-polarised): from 11 s (28 atoms, 36 k-points, light settings) to 34 s (28 atoms, 128 k-points) on 16 vCPUs (AMD EPYC), summing to 2.2 min.", "r²SCAN+U search for the lowest filling of the orbitals, 2 runs (spin-polarised, light settings): 14 s (28 atoms, 9 k-points) and 35 s (14 atoms, 3×3×3 k-mesh) on 4 vCPUs (AMD EPYC).", "r²SCAN+U relaxation (14 atoms, 96 k-points, spin-polarised, 6 steps): 21 s on 16 vCPUs (AMD EPYC).", "r²SCAN+U single point with band energies, 3 runs (28 atoms, spin-polarised): from 15 s (36 k-points, bands at 11 k-points) to 60 s (128 k-points, bands at 105 k-points) on 16 vCPUs (AMD EPYC), summing to 2.0 min.", "r²SCAN+U+SOC single point with band energies (28 atoms, 36 k-points, bands at 11 k-points): 4.7 min on 16 vCPUs (AMD EPYC).", "Together these used 2.8 vCPU-hours."]}}